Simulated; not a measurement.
{"formula": "In3GaO6", "space_group": "R-3", "property": "point defect", "of": {"defect": "interstitial O"}, "method": {"name": "HSE06 supercell at one k-point, with the atoms held where r²SCAN left them after a search in PBEsol, and corrected for its size", "program": "VASP 6.6.1, with our DFT code for the band gap and the permittivities, and pydefect 0.10.1 for the correction", "known_error": "This sort of defect wasn't checked systematically, but donors' levels deeper than 0.1 eV were 0.3 eV from measured ones on average, and anion vacancies' 0.5 eV."}, "notes": ["Charges from +2 to −2 were calculated, in a supercell of 80 atoms whose images lie 10.6 Å apart. There, at one mean-value k-point, away from Γ, VASP relaxed 19 defect structures with PBEsol, and then, with r²SCAN, the best at each charge that the defect held. A relaxation stops, often at its first step in the second functional, once it is predicted to gain under 4 meV more in the first or 8 meV in the second, and that gain is counted. One that runs out of steps may have up to 50 meV left. The size correction (after Kumagai and Oba) uses a static permittivity of 10.4 to 11.8 by axis.", "Each charge's spin was chosen in PBEsol, at a k-point that splits degenerate levels, so a higher one may be the true one. Only its likeliest places were calculated, so a lower one may have been missed. Only the nearest neighbours are listed, so longer bonds may be left out.", "The remaining notes are on the crystal's structure and ground state.", "The gap of an oxide of Zn, Cd, In or tetravalent Sn in r²SCAN is often half the real one."], "caution": "Some of these results are doubtful; see the notes after them.", "values": {"host_band_gap_eV": 3.0, "stable_charges": [1, 0, -2], "transition_levels": [{"charges": "+1/0", "above_valence_band_eV": 0.96, "below_conduction_band_eV": 2.04}, {"charges": "0/-2", "above_valence_band_eV": 2.97, "below_conduction_band_eV": 0.03}]}, "structure": {"cell": {"a": 8.94, "c": 10.578}, "sites": [["In", "18f", 0.0426, 0.2667, 0.2067], ["Ga", "3a", 0, 0, 0], ["Ga", "3b", 0, 0, 0.5], ["O", "18f", 0.0241, 0.2036, 0.4026], ["O", "18f", 0.0268, 0.185, 0.883]], "relaxed_in": "r²SCAN", "starting_structure": "a calculated one from the Alexandria database"}, "ground_state": {"method": "r²SCAN", "program": "our DFT code", "energy_above_hull_meV_per_atom": 20, "magnetic_order": "none"}, "notes_on_the_results": {"notes": ["VASP then ran HSE06 on five of the defect's structures and on the perfect cell, with the atoms held. Those are the states that were stable in r²SCAN or might become so, and the hybrid hasn't tested any other charge. The valence-band top is the perfect cell's highest level, moved by r²SCAN's step from its k-point to the true top, and the gap of 3.0 eV is HSE06's by our DFT code.", "As the Fermi level rises through the gap, the defect's charge goes from +1 to 0, then −2. (+1/0) lies 0.96 eV above the valence-band top and 2.04 eV below the conduction-band bottom. (0/−2) lies 2.97 eV above the valence-band top and 0.03 eV below the conduction-band bottom. It takes more than one electron at once (negative U), and there the charge −1 lies 0.58 eV higher.", "Counting from the valence-band top, the study from r²SCAN's energies, in the same gap, has (+2/+1) at 0.19 eV; (+1/0) at 1.07 eV; (0/−2) at 2.89 eV.", "At a charge of −2, it has 1 Ga at 2.02 Å, 3 In at 2.15 Å and 3 O at 2.43 Å. At a charge of 0, it has 1 O at 1.50 Å. At a charge of +1, with one unpaired electron and 79% of the atoms' spin on two O, it has 1 O at 1.39 Å.", "At a charge of +1, HSE06 leaves a force of 2.3 eV/Å, net of any in the perfect cell, on an atom, so that state might gain up to some tenths of an eV by relaxing.", "That near the conduction-band bottom, and at so high a charge, (0/−2) may not lie in the gap at all, given the error of the correction for the cell's size.", "HSE06 often makes so wide a gap too narrow, by a few tenths of an eV or, in the widest, by over 2 eV, so levels may lie further from one edge or both than is given, and one just inside the true gap may be missed."]}, "run_times": {"this_property": ["Our DFT code, r²SCAN single point (20 atoms, 54 k-points): 14 s on 4 vCPUs (Intel Xeon).", "Our DFT code, HSE06 single point with band energies (20 atoms, 54 k-points, bands at 2 k-points): 84 s on 16 vCPUs (AMD EPYC).", "Our DFT code, r²SCAN single point with band energies (20 atoms, 81 k-points, bands at 4 k-points): 14 s on 4 vCPUs (AMD EPYC).", "Our DFT code, r²SCAN DFPT Γ-point phonons, permittivity and Born charges with their ground state (20 atoms, 54 k-points, further k-points of its own for the field's response): 79 s on 16 vCPUs (AMD EPYC).", "pydefect, finite-size charge corrections, 21 runs: 2 to 3 s each on 4 vCPUs, summing to 50 s.", "Its runs, timed or not, include those on the perfect crystal, and the semilocal search for the defect's structures."]}}